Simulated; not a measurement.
{"formula": "Ag2PO3F", "space_group": "C2/c", "property": "point defect", "of": {"defect": "F on O's site", "site": ["O", "8f", 0.1539, 0.1491, 0.1146]}, "method": {"name": "HSE06 supercell at one k-point, with the atoms held where r²SCAN left them after a search in PBEsol, and corrected for its size", "program": "VASP 6.6.1, with our DFT code for the band gap and the permittivities, and pydefect 0.10.1 for the correction"}, "notes": ["Charges from +1 to −1 were calculated, in a supercell of 112 atoms whose images lie 10.8 Å apart. There, at one mean-value k-point, away from Γ, VASP relaxed twelve defect structures with PBEsol, and then, with r²SCAN, the best at each charge that the defect held. A relaxation stops, often at its first step in the second functional, once it is predicted to gain under 4 meV more in the first or 8 meV in the second, and that gain is counted. One that runs out of steps may have up to 50 meV left. The size correction (after Kumagai and Oba) uses a static permittivity of 7.5 to 9.1 by axis. Of three sites it is on the one that is lowest at a charge of +1, by 0.01 and 0.14 eV in PBEsol. Its other charges were started only there, and on another site its levels may differ.", "Only the nearest neighbours are listed, so longer bonds may be left out.", "The remaining notes are on the crystal's structure and ground state.", "r²SCAN puts Cu's and Ag's filled d levels too high, so such a compound's gap is typically 0.8 to 1.5 eV too narrow, and can close."], "caution": "Some of these results are doubtful; see the notes after them.", "structure": {"cell": {"a": 9.35, "b": 5.446, "c": 14.825, "beta": 84.83}, "sites": [["Ag", "4a", 0, 0, 0], ["Ag", "4e", 0, 0.0336, 0.25], ["Ag", "8f", 0.1255, 0.4466, 0.6768], ["P", "8f", 0.1947, 0.4506, 0.883], ["O", "8f", 0.0802, 0.2547, 0.8751], ["O", "8f", 0.1539, 0.1491, 0.1146], ["O", "8f", 0.1839, 0.3364, 0.3176], ["F", "8f", 0.1571, 0.4339, 0.4805]], "relaxed_in": "r²SCAN", "starting_structure": "a measured one from the Crystallography Open Database"}, "values": {"host_band_gap_eV": 2.67, "stable_charges": [1, 0], "further_charges_may_be_stable": true, "transition_levels": [{"charges": "+1/0", "above_valence_band_eV": null, "below_conduction_band_eV": null}]}, "ground_state": {"method": "r²SCAN", "program": "our DFT code", "energy_above_hull_meV_per_atom": 4, "magnetic_order": "none"}, "notes_on_the_results": {"notes": ["VASP then ran HSE06 on three of the defect's structures and on the perfect cell, with the atoms held. Those are the states that were stable in r²SCAN or might become so, and the hybrid hasn't tested any other charge. The valence-band top is the perfect cell's highest level, moved by r²SCAN's step from its k-point to the true top, and the gap of 2.7 eV is HSE06's by our DFT code.", "As the Fermi level rises through the gap, the defect's charge goes from +1 to 0. (+1/0) isn't settled: at a charge of 0, the search for a trapped electron found only one that has at most a quarter of its orbital on any one atom, and whose depth this method can't give. It isn't known whether the defect can turn negative.", "Counting from the valence-band top, the study from r²SCAN's energies, in the same gap, has (+1/0) not settled; (0/−1) not settled. Not all of that study's levels are settled.", "At a charge of +1, it has 1 P at 1.58 Å, where O had 1 P at 1.52 Å, and lies 0.3 Å off the site.", "In HSE06 some of the charge is in a band at a charge of 0, so that state is left out.", "These further numbers aren't settled. A state at a charge of 0 isn't counted, since some of the charge is in a band. If it is counted, then by HSE06's own states, at +1, 0 and −1, (+1/0) lies 0.10 eV inside the conduction band. The energy of an electron in a wide orbital depends on the cell. At its one k-point, the perfect crystal's lowest empty level lies 0.43 eV above the conduction-band bottom, and the electron gains up to 0.09 eV by exchange with itself.", "HSE06 often makes so wide a gap too narrow, by a few tenths of an eV or, in the widest, by over 2 eV, so levels may lie further from one edge or both than is given, and one just inside the true gap may be missed."], "on_the_method": {"known_error": "This sort of defect wasn't checked systematically, but donors' levels deeper than 0.1 eV were 0.3 eV from measured ones on average, and anion vacancies' 0.5 eV."}}, "run_times": {"this_property": ["Our DFT code, r²SCAN single point (28 atoms, 24 k-points): 15 s on 4 vCPUs (AMD EPYC).", "Our DFT code, HSE06 single point with band energies (28 atoms, 42 k-points, bands at 2 k-points): 7.6 min on 16 vCPUs (AMD EPYC).", "Our DFT code, r²SCAN single point with band energies (28 atoms, 54 k-points, bands at 4 k-points): 11 s on 16 vCPUs (AMD EPYC).", "Our DFT code, r²SCAN DFPT Γ-point phonons, permittivity and Born charges with their ground state (28 atoms, 72 k-points, further k-points of its own for the field's response): 6.0 min on 16 vCPUs (AMD EPYC).", "pydefect, finite-size charge corrections, 16 runs: 2 to 4 s each on 4 vCPUs (AMD EPYC), summing to 39 s.", "Its runs, timed or not, include those on the perfect crystal, and the semilocal search for the defect's structures."]}}